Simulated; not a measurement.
{"formula": "CaLaCrTaO6", "space_group": "Pc", "property": "Bader charges", "method": {"name": "r²SCAN+U (U = 1 eV on Cr), with Bader's analysis of the density", "program": "our DFT code", "known_error": "In our tests on over 100 crystals, our DFT code's and VASP's mean charges of an element differed by 0.01 e in the median, and by about 0.3 e at most, in perchlorates, where our DFT code's match a calculation with all the electrons."}, "notes": ["A Bader charge is not an oxidation state: in a salt it's usually smaller, and in an alloy it also counts how the atoms share the space.", "Our own script averages the atoms' charges, and gives any maximum of the density on a bond between two like atoms of a non-metal or metalloid to those atoms.", "The values leave out spin–orbit coupling.", "The remaining notes are on the crystal's structure and ground state.", "In our tests on oxides, the gap in r²SCAN with a U missed measured ones by 0.5 eV on average, and was about as often too wide as too narrow.", "r²SCAN+U can choose the wrong magnetic order, or give one to a crystal that really has none."], "caution": "The crystal's structure or ground state is in some doubt; see the notes after the results.", "values": {"mean_charges_e": {"Ca": 1.61, "La": 2.14, "Cr": 1.5, "Ta": 2.95, "O": -1.37}, "mean_basin_volumes_Å3": {"Ca": 11.9, "La": 17.9, "Cr": 10.1, "Ta": 8.9, "O": 13.3}}, "structure": {"cell": {"a": 5.443, "b": 5.569, "c": 10.038, "beta": 122.27}, "sites": [["Ca", "2a", 0, 0.2034, 0], ["La", "2a", 0.4506, 0.2894, 0.4918], ["Cr", "2a", 0.2186, 0.2522, 0.7452], ["Ta", "2a", 0.7205, 0.2472, 0.2443], ["O", "2a", 0.0519, 0.0328, 0.2951], ["O", "2a", 0.3879, 0.458, 0.1977], ["O", "2a", 0.4461, 0.0306, 0.683], ["O", "2a", 0.6153, 0.2868, 0.026], ["O", "2a", 0.8431, 0.2063, 0.468], ["O", "2a", 0.9922, 0.4697, 0.8105]], "relaxed_in": "r²SCAN+U (U = 1 eV on Cr)", "starting_structure": "a calculated one from the Materials Project"}, "ground_state": {"method": "r²SCAN+U", "program": "our DFT code", "energy_above_hull_meV_per_atom": 70, "magnetic_order": "antiferromagnetic"}, "notes_on_the_results": {"notes": ["The remaining notes are on the crystal's structure and ground state.", "The lowest calculated mixture of competing phases rests on the fitted energy of Cr, with which that metal's compounds are usually off by 0.1 eV for each of its atoms, and seldom by over 0.3. Alloys and other metal-rich compounds of Cr are left out in r²SCAN+U, and one of them might lower the mixture."]}, "run_times": {"this_property": ["Our DFT code, r²SCAN+U single point with Bader charges (40 atoms, 80 k-points, spin-polarised): 2.1 min on 16 vCPUs (AMD EPYC)."]}}